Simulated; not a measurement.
{"material": "amorphous Ge₄₄S₂₃Te₂₂Se₁₁", "nominal_atomic_percent": {"Ge": 44.0, "S": 23.0, "Se": 11.0, "Te": 22.0}, "how_its_cells_were_made": "A learned potential (a NEP) cooled 6 melts of about 100 atoms (starting temperature 1200 K) at 0.7 K/ps, under 0.3 GPa, and another, PET-MAD, annealed them. VASP, in r²SCAN+rVV10 without spin, then relaxed each glass's atoms and volume at 0 K. The melts were cooled under a load, which was chosen to bring six trial glasses near their measured densities. So fast a quench leaves more disorder than a real glass has, and the composition may really crystallise or unmix.", "cell": "Number 5 of 6. One cell's values scatter about the glass's.", "atoms_in_the_cell": {"Ge": 44, "S": 23, "Se": 11, "Te": 22}, "structure": {"method": "A learned potential's quench, last relaxed in r²SCAN+rVV10 by our DFT code.", "cubic_cell_side_angstrom": 14.079, "positions_angstrom": {"Ge": [[1.26, 3.17, 8.97], [3.51, 8.01, 8.71], [6.2, 1.28, 10.4], [10.6, 4.48, 2.53], [0.47, 1.46, 1.98], [10.45, 10.52, 5.79], [1.03, 7.19, 10.01], [4.51, 12.68, 12.53], [4.83, 9.87, 1.74], [5.58, 4.36, 6.45], [3.92, 11.75, 8.98], [2.21, 4.31, 2.0], [10.0, 13.24, 10.75], [7.15, 3.63, 10.31], [8.96, 6.56, 13.94], [5.07, 7.61, 4.89], [11.51, 0.04, 5.49], [10.95, 5.68, 5.86], [11.33, 8.66, 12.81], [7.78, 14.01, 11.82], [10.92, 1.06, 1.61], [8.58, 2.86, 7.12], [6.03, 8.74, 8.36], [4.37, 7.38, 1.07], [9.11, 2.93, 13.21], [14.06, 11.62, 5.63], [1.43, 1.02, 4.17], [6.49, 7.23, 11.51], [13.93, 12.88, 7.89], [12.17, 4.93, 9.55], [7.16, 13.46, 2.83], [11.5, 10.27, 10.92], [12.13, 9.19, 7.16], [5.14, 0.99, 8.12], [3.97, 1.68, 0.82], [13.39, 7.99, 0.12], [12.9, 8.12, 3.3], [8.79, 7.81, 3.33], [10.95, 0.87, 9.1], [3.24, 6.87, 12.79], [6.52, 0.38, 6.08], [6.2, 11.15, 5.06], [11.21, 11.52, 0.35], [0.36, 4.73, 12.34]], "S": [[7.16, 7.83, 13.6], [6.05, 5.01, 11.67], [11.55, 13.05, 7.67], [13.18, 6.43, 11.13], [3.49, 3.93, 0.24], [4.62, 8.37, 11.57], [3.28, 11.47, 11.11], [7.14, 2.49, 5.38], [12.84, 0.02, 2.01], [1.79, 0.74, 0.38], [12.02, 11.89, 4.57], [10.02, 2.17, 3.24], [7.61, 1.35, 13.61], [10.17, 6.79, 12.1], [7.47, 4.58, 8.23], [10.81, 8.74, 4.29], [7.67, 7.85, 9.73], [6.7, 12.16, 12.48], [0.06, 3.63, 1.61], [10.24, 7.24, 1.53], [9.73, 10.04, 13.74], [4.2, 2.97, 7.68], [8.24, 4.51, 0.46]], "Se": [[11.34, 2.32, 13.71], [9.02, 5.4, 4.44], [9.44, 11.03, 10.01], [9.45, 3.5, 10.95], [9.67, 13.13, 1.22], [5.07, 13.5, 4.4], [8.54, 0.86, 8.38], [10.9, 7.18, 7.76], [3.12, 13.83, 8.14], [7.04, 8.24, 6.17], [2.68, 10.18, 7.75]], "Te": [[3.75, 9.78, 4.19], [4.0, 1.15, 11.95], [6.41, 11.43, 8.41], [0.23, 8.9, 5.63], [1.69, 12.51, 3.83], [0.03, 1.25, 6.33], [13.4, 2.65, 10.83], [0.04, 5.22, 7.69], [12.21, 12.57, 12.17], [8.54, 13.03, 5.2], [13.35, 10.47, 1.35], [7.27, 10.71, 2.44], [11.13, 3.27, 6.93], [2.01, 6.85, 2.39], [3.36, 6.42, 6.44], [5.93, 6.14, 2.88], [12.87, 5.37, 4.19], [13.49, 9.97, 9.27], [1.33, 8.78, 12.5], [3.48, 11.97, 0.77], [2.6, 4.95, 10.72], [3.4, 2.73, 3.84]]}}, "density": {"method": "The volume that VASP's r²SCAN+rVV10 gave after the learned potential's quench.", "known_error": "It was about 4% under the measured density in 32 chalcogenide glasses and films.", "g_per_cm3": 4.53}, "thermal_conductivity": {"method": "Calculated by the harmonic theory of Allen and Feldman, in r²SCAN+rVV10 without spin, by our plane-wave PAW DFT code. That relaxed the cell's atoms again at its volume, to 0.003 eV/Å, and found its force constants by perturbation theory, at 300 eV and Γ. They were interpolated to 4×4×4 wavevectors. The long-ranged forces of the Born charges are left out in this cell, where the filled and empty levels at that k-point, which may be a defect's, lie within 0.5 eV, and the levels there are smeared by 0.05 eV. A mode's diffusivity sums its couplings to the others by the heat flux, and we gave that sum's delta function a Gaussian's standard deviation of 0.44 meV, which is four spacings of the lower half of the modes. The modes have Bose–Einstein statistics, and the structure is frozen at every temperature. Anharmonicity, the long free paths of sound waves, any electrons' heat and a film's interfaces are left out.", "known_error": "It usually reads low, and it failed its check on changes. For about 35 chalcogenide glasses and films at room temperature, it gave a median of about 0.75 of the measured value, and 0.6 to 1.15 for eight in ten. Most bulk selenides read about 0.7, as did Ge₂Sb₂Te₅, the best-measured film, while one laboratory's films and two Te-rich glasses mostly read high. It followed the changes among bulk Ge–Ga–Se glasses, but among like tellurides it did worse than assuming none. Other temperatures are unchecked, and many such glasses soften or crystallise below 600 K.", "at_300_k_w_per_m_k": 0.176, "along_x_y_and_z_at_300_k_w_per_m_k": [0.147, 0.203, 0.176], "by_temperature_w_per_m_k": {"100 K": 0.157, "150 K": 0.168, "200 K": 0.172, "250 K": 0.174, "300 K": 0.176, "400 K": 0.177, "500 K": 0.177, "600 K": 0.178}}, "run_times": ["r²SCAN+rVV10 relaxation, perturbation theory and Allen–Feldman sums in our DFT code (100 atoms): 685 s on 16 vCPUs (AMD EPYC)."]}